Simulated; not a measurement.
{"formula": "RuSb2", "space_group": "Pnnm", "property": "point defect", "of": {"defect": "C on Sb's site"}, "method": {"name": "HSE06 supercell at one k-point, with the atoms held where r²SCAN left them after a search in PBEsol, and corrected for its size", "program": "VASP 6.6.1, with our DFT code for the band gap and the permittivities, and pydefect 0.10.1 for the correction", "known_error": "Only two deep acceptors' levels were checked, which were 0.06 and 0.13 eV deeper than measured."}, "notes": ["Charges from +3 to −1 were calculated, in a supercell of 48 atoms whose images lie 11.1 Å apart. There, at one mean-value k-point, away from Γ, VASP relaxed 19 defect structures with PBEsol, and then, with r²SCAN, the best at each charge that the defect held. A relaxation stops, often at its first step in the second functional, once it is predicted to gain under 4 meV more in the first or 8 meV in the second, and that gain is counted. One that runs out of steps may have up to 50 meV left. The size correction (after Kumagai and Oba) uses a static permittivity of 31 to 36 by axis.", "Only the nearest neighbours are listed, so longer bonds may be left out."], "caution": "Some of these results are doubtful; see the notes after them.", "values": {"host_band_gap_eV": 0.49, "stable_charges": [1, 0], "further_charges_may_be_stable": true, "transition_levels": [{"charges": "+1/0", "above_valence_band_eV": null, "below_conduction_band_eV": null}]}, "structure": {"cell": {"a": 5.979, "b": 6.714, "c": 3.214}, "sites": [["Ru", "2a", 0, 0, 0], ["Sb", "4g", 0.1825, 0.3588, 0]], "relaxed_in": "r²SCAN", "starting_structure": "a measured one from the Crystallography Open Database"}, "ground_state": {"method": "r²SCAN", "program": "our DFT code", "energy_above_hull_meV_per_atom": 0, "magnetic_order": "none"}, "notes_on_the_results": {"notes": ["VASP then ran HSE06 on four of the defect's structures and on the perfect cell, with the atoms held. Those are the states that were stable in r²SCAN or might become so, and the hybrid hasn't tested any other charge. The valence-band top is the perfect cell's highest level, moved by r²SCAN's step from its k-point to the true top, and the gap of 0.5 eV is HSE06's by our DFT code. These values leave out spin–orbit coupling, which widens the ground state's gap by 0.03 eV.", "As the Fermi level rises through the gap, the defect's charge goes from +1 to 0. (+1/0) isn't settled: at a charge of 0, not every starting structure settled in the search for a distortion that traps its electron. It isn't known whether the defect can turn negative.", "Counting from the valence-band top, the study from r²SCAN's energies, in the same gap, has (+1/0) not settled.", "At a charge of +1, it has 2 Ru at 1.82 Å, where Sb had 3 Ru at 2.66 Å and 3 Sb at 2.89 to 3.21 Å (of which 1 Ru is now 4.31 Å away and 3 Sb are now 3.64 to 4.24 Å away), and lies 1.8 Å off the site.", "These further numbers aren't settled. By HSE06's own states, at +2, +1, 0 and −1, (+1/0) lies 0.13 eV inside the conduction band.", "The remaining notes are on the crystal's structure and ground state.", "In r²SCAN, a gap as narrow as this crystal's is often half the real one, or less."]}, "run_times": {"this_property": ["Our DFT code, r²SCAN single point (6 atoms, 72 k-points): 6 s on 4 vCPUs (AMD EPYC).", "Our DFT code, HSE06 single point with band energies, 3 runs (6 atoms, 108 k-points): from 66 s (bands at 7 k-points) to 93 s (bands at 9 k-points) on 16 vCPUs (AMD EPYC), summing to 4.0 min.", "Our DFT code, r²SCAN single point with band energies (6 atoms, 225 k-points, bands at 4 k-points): 10 s on 4 vCPUs (AMD EPYC).", "Our DFT code, r²SCAN DFPT Γ-point phonons, permittivity and Born charges with their ground state (6 atoms, 300 k-points, further k-points of its own for the field's response): 67 s on 16 vCPUs (AMD EPYC).", "pydefect, finite-size charge corrections, 26 runs: 2 to 3 s each on 4 vCPUs, summing to 59 s.", "Its runs, timed or not, include those on the perfect crystal, and the semilocal search for the defect's structures."]}}